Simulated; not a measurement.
{"material": "Ni₃Al on α-Ga₂O₃(0001)", "family": "contacts to zinc oxide and gallium oxide", "design": {"semiconductor": "alpha-Ga2O3", "face": "(0001)", "contact": "Ni3Al"}, "name": "Ni₃Al on α-Ga₂O₃(0001)", "semiconductor": "alpha-Ga2O3", "semiconductor_face": "(0001)", "contact": "Ni3Al", "contact_structure": "Cu₃Au type", "contact_space_group": "Pm-3m", "spin": "parallel moments", "terminating_element": null, "segregated_element": null, "method": "Periodic cells of alternating semiconductor and contact, each with two interfaces and its own orientation of the contact, which takes the strain. The learned potential PET-MAD chose each cell's endings and arrangement. Our DFT code then relaxed all but the semiconductor's middle in r²SCAN (PAW, 480 eV). A barrier joins r²SCAN's Fermi level to the bulk's HSE06 band edges through the electrostatic potential in that middle, with spin–orbit coupling in the valence edge. It and the interface energy are means of the cell's two interfaces. The interface energy is against the bulk semiconductor and the strained contact, whose strain energy is the learned potential's, at the chemical potentials given, which are in the middle of any range that is left free, and against the pure element for any added atoms. That with no reservoir has each cell at the potentials that favour it least, of those that the two crystals allow. A relaxation has settled once its forces are under 0.12 eV/Å and the next step promises under 0.03 eV, or once they are under 0.35 eV/Å and two steps have gained under 0.03 eV.", "check_against_measurements": {"summary": "This method failed its comparison with measurements on such contacts. Against published electron barriers of 28 contacts on ZnO and β-Ga₂O₃, it was 0.57 eV off (root mean square), and 0.28 eV too low on average. The difference between two contacts was 0.75 eV off, which is worse than the 0.25 eV of predicting none, as it makes barriers vary with the metal far more than measured ones do. Compounds and interface energies are unchecked. That comparison came before the search was made to favour stoichiometric faces, and a rerun of most of its cases was still worse than predicting none. The calculated gaps of ZnO and β-Ga₂O₃ are only 2.50 and 4.19 eV, against a measured 3.35 (as quoted in Allen's thesis, University of Canterbury, 2008) and 4.88 (as quoted by Mock et al., Physical Review B 96, 245205, 2017), so hole barriers are probably too low. So these values are this method's, and aren't known to be a real contact's.", "properties": {}}, "notes": ["every interface is clean and at 0 K; the search lets the outer 3 to 4 Å of each crystal mix, which for a reactive metal can take up most or all of the contact, as that may be only 11 Å thick", "the search is short and can miss the lowest arrangement, and the barriers have no image lowering or band bending", "the k-mesh is shifted to leave out the zone's centre, so states at a band's very edge aren't sampled; a negative barrier means that the Fermi level lies in the band, and its size is rough", "VASP supplied the band edges' small steps from the k-mesh to the true extrema, and the spin–orbit shift", "in choosing the cells, any more or less O than a stoichiometric face has was priced at whichever end of the semiconductor's range of chemical potentials favours it least", "the learned potential has no spin; in r²SCAN the moments were set parallel and no other order was tried, though the real crystal may be antiferromagnetic or nonmagnetic"], "caution": "Some of these results are doubtful; see the notes after them.", "electron_barrier_eV": 0.24, "hole_barrier_eV": 4.39, "hse06_band_gap_eV": 4.62, "interface_energy_J_per_m2": -0.08, "interface_energy_with_no_reservoir_J_per_m2": 1.73, "values_are": "means over the cells", "cells_without_a_result": 0, "barrier_standard_error_eV": 0.88, "barrier_standard_error_is": "from the difference between a cell's two interfaces", "chemical_potentials_against_the_elements_eV": {"Ga": -2.59, "O": -1.72, "Ni": -0.28, "Al": -0.85}, "cells": [{"contact_face": "(111)", "contact_strains_percent": [-0.1, -0.1], "area_angstrom2": 43.0, "formula": "Al16Ga35Ni37O54", "electron_barrier_eV": 0.66, "hole_barrier_eV": 3.97, "interface_energy_J_per_m2": 0.5, "rough_electron_barriers_at_the_semiconductors_upper_and_lower_faces_from_the_field_in_its_middle_eV": [-1.11, 2.42], "k_mesh": [6, 4, 1], "largest_force_eV_per_angstrom": 0.047, "relaxation_settled": true, "thickest_mixed_layer_angstrom": 0.5, "contact_atoms": 53, "contact_atoms_over_3.6_angstrom_from_the_semiconductors": 33, "structure_from_the_learned_potential": {"lattice_angstrom": [[4.984, 0.0, 0.0], [0.0, 8.633, 0.0], [-2.257, 1.874, 34.744]], "species": ["Al", "Al", "Ni", "Ni", "Ni", "Ni", "Ni", "Ni", "Ni", "Ni", "Ni", "Ni", "Ni", "Ni", "Al", "Al", "Ga", "Al", "Ga", "O", "O", "O", "O", "O", "O", "Ga", "Ga", "Ga", "Ga", "O", "O", "O", "O", "O", "O", "Ga", "Ga", "Ga", "Ga", "O", "O", "O", "O", "O", "O", "Ga", "Ga", "Ga", "Ga", "O", "O", "O", "O", "O", "O", "Ga", "Ga", "Ga", "Ga", "O", "O", "O", "O", "O", "O", "Ga", "Ga", "Ga", "Ga", "O", "O", "O", "O", "O", "O", "Ga", "Ga", "Ga", "Ga", "O", "O", "O", "O", "O", "O", "Ga", "Ga", "Ga", "Ga", "O", "O", "O", "O", "O", "O", "Ga", "Ga", "Ga", "Ga", "O", "O", "O", "O", "O", "O", "Al", "Al", "Al", "Ni", "Ga", "Ni", "Ni", "Ni", "Ni", "Ni", "Al", "Al", "Ni", "Al", "Ni", "Ni", "Ni", "Al", "Ni", "Ni", "Ni", "Al", "Ni", "Ni", "Ni", "Al", "Ni", "Ni", "Ni", "Al", "Ni", "Ni", "Ni", "Al", "Ni", "Ni", "Ni"], "cartesian_positions_angstrom": [[3.58, 2.619, -14.149], [1.076, 6.914, -14.13], [4.834, 0.454, -14.128], [2.338, 0.446, -14.118], [3.566, 6.902, -14.125], [1.099, 2.597, -14.118], [4.815, 4.759, -14.111], [2.339, 4.755, -14.098], [4.781, 7.654, -12.123], [3.58, 1.192, -12.123], [1.086, 5.486, -12.113], [4.854, 3.306, -12.102], [2.356, 3.32, -12.08], [2.32, 7.651, -12.078], [1.091, 1.162, -12.051], [3.587, 5.473, -12.004], [1.038, 6.99, -10.128], [3.273, 8.654, -10.005], [4.966, 2.977, -9.752], [4.355, 7.424, -9.246], [4.051, 1.388, -9.044], [1.739, 0.007, -9.087], [4.119, 4.444, -8.971], [1.67, 2.799, -8.944], [1.418, 5.726, -8.888], [2.447, 4.348, -8.169], [0.102, 0.045, -7.969], [2.504, 1.543, -7.639], [4.962, 5.659, -7.616], [3.45, 0.054, -6.763], [3.258, 5.673, -6.765], [3.274, 3.016, -6.723], [0.809, 1.325, -6.722], [0.715, 7.305, -6.722], [0.984, 4.312, -6.684], [0.004, 2.882, -5.879], [2.488, 7.218, -5.942], [4.977, -0.015, -5.242], [2.487, 4.328, -5.312], [1.741, 8.505, -4.487], [4.232, 1.565, -4.48], [1.514, 2.878, -4.474], [4.217, 4.191, -4.477], [1.735, 5.898, -4.488], [3.993, 7.193, -4.479], [2.492, 1.439, -3.657], [0.0, 5.755, -3.657], [0.0, 2.878, -3.064], [2.492, 7.194, -3.064], [0.757, 4.445, -2.24], [3.249, 2.75, -2.24], [0.979, 1.439, -2.24], [3.249, 0.128, -2.24], [0.757, 7.066, -2.24], [3.471, 5.755, -2.24], [2.492, 4.316, -1.417], [0.0, 0.0, -1.417], [2.492, 1.439, -0.823], [0.0, 5.755, -0.823], [4.228, 1.311, 0.0], [1.736, 3.006, 0.0], [4.005, 4.316, 0.0], [1.736, 5.627, 0.0], [4.228, 7.322, 0.0], [1.513, 8.633, 0.0], [0.0, 2.878, 0.823], [2.492, 7.194, 0.823], [2.492, 4.316, 1.417], [4.984, 8.633, 1.417], [3.249, 5.884, 2.24], [0.757, 4.188, 2.24], [3.471, 2.878, 2.24], [0.757, 1.567, 2.24], [3.249, 8.505, 2.24], [0.979, 7.194, 2.24], [0.0, 5.755, 3.064], [2.492, 1.439, 3.064], [0.0, 2.878, 3.657], [2.492, 7.194, 3.657], [1.727, 2.742, 4.539], [4.248, 4.438, 4.523], [1.535, 5.757, 4.555], [4.226, 7.046, 4.527], [1.727, 0.122, 4.541], [3.998, 1.467, 4.516], [2.515, 4.292, 5.295], [4.96, 8.645, 5.24], [0.042, 5.697, 5.903], [2.459, 1.5, 5.934], [3.452, 8.658, 6.663], [3.275, 5.61, 6.744], [3.29, 3.009, 6.813], [0.727, 7.291, 6.816], [0.981, 4.281, 6.824], [0.779, 1.313, 6.88], [2.495, 7.19, 7.357], [0.031, 2.849, 7.753], [2.567, 4.389, 8.092], [4.831, 8.603, 8.074], [3.558, 7.368, 8.922], [4.155, 1.533, 9.096], [1.636, 5.702, 9.16], [4.209, 4.057, 9.2], [1.705, 3.131, 9.304], [1.137, 8.449, 9.43], [2.142, 7.136, 10.175], [0.758, 4.492, 10.236], [3.26, 2.746, 10.228], [4.531, 6.896, 10.65], [4.869, 0.624, 10.706], [1.252, 5.927, 12.29], [2.696, 8.047, 12.395], [2.483, 3.743, 12.392], [3.823, 1.682, 12.435], [0.003, 3.749, 12.402], [3.733, 5.829, 12.492], [1.401, 1.614, 12.61], [0.224, 8.064, 12.622], [1.299, 4.483, 14.452], [2.533, 6.618, 14.47], [3.794, 4.46, 14.507], [0.052, 6.612, 14.53], [3.838, 0.171, 14.521], [0.093, 2.324, 14.533], [1.379, 0.161, 14.568], [2.601, 2.332, 14.55], [3.829, 3.039, 16.571], [0.075, 5.187, 16.543], [1.336, 3.044, 16.549], [2.562, 5.194, 16.532], [1.316, 7.344, 16.556], [2.587, 0.887, 16.575], [3.799, 7.35, 16.54], [0.089, 0.876, 16.567], [1.329, 1.6, 18.594], [2.581, 3.762, 18.586], [3.828, 1.598, 18.6], [0.087, 3.756, 18.584], [3.816, 5.914, 18.587], [0.073, 8.062, 18.592], [1.325, 5.918, 18.581], [2.566, 8.072, 18.585]]}, "structure_relaxed_in_r2scan": {"lattice_angstrom": [[4.984, 0.0, 0.0], [0.0, 8.633, 0.0], [-2.299, 1.852, 34.721]], "species": ["Al", "Al", "Ni", "Ni", "Ni", "Ni", "Ni", "Ni", "Ni", "Ni", "Ni", "Ni", "Ni", "Ni", "Al", "Al", "Ga", "Al", "Ga", "O", "O", "O", "O", "O", "O", "Ga", "Ga", "Ga", "Ga", "O", "O", "O", "O", "O", "O", "Ga", "Ga", "Ga", "Ga", "O", "O", "O", "O", "O", "O", "Ga", "Ga", "Ga", "Ga", "O", "O", "O", "O", "O", "O", "Ga", "Ga", "Ga", "Ga", "O", "O", "O", "O", "O", "O", "Ga", "Ga", "Ga", "Ga", "O", "O", "O", "O", "O", "O", "Ga", "Ga", "Ga", "Ga", "O", "O", "O", "O", "O", "O", "Ga", "Ga", "Ga", "Ga", "O", "O", "O", "O", "O", "O", "Ga", "Ga", "Ga", "Ga", "O", "O", "O", "O", "O", "O", "Al", "Al", "Al", "Ni", "Ga", "Ni", "Ni", "Ni", "Ni", "Ni", "Al", "Al", "Ni", "Al", "Ni", "Ni", "Ni", "Al", "Ni", "Ni", "Ni", "Al", "Ni", "Ni", "Ni", "Al", "Ni", "Ni", "Ni", "Al", "Ni", "Ni", "Ni", "Al", "Ni", "Ni", "Ni"], "cartesian_positions_angstrom": [[3.654, 2.637, -14.162], [1.146, 6.945, -14.149], [4.911, 0.483, -14.134], [2.412, 0.472, -14.113], [3.633, 6.936, -14.129], [1.173, 2.619, -14.132], [4.892, 4.784, -14.123], [2.417, 4.788, -14.12], [4.865, 7.671, -12.147], [3.655, 1.219, -12.105], [1.167, 5.523, -12.158], [4.911, 3.323, -12.123], [2.42, 3.354, -12.133], [2.373, 7.662, -12.065], [1.163, 1.19, -12.054], [3.67, 5.497, -12.018], [1.023, 6.962, -10.141], [3.279, 8.645, -9.994], [4.945, 2.967, -9.77], [4.359, 7.414, -9.201], [4.048, 1.377, -8.993], [1.759, 0.026, -9.038], [4.126, 4.433, -8.927], [1.65, 2.805, -8.911], [1.43, 5.756, -8.842], [2.438, 4.347, -8.171], [0.113, 0.044, -7.96], [2.5, 1.533, -7.658], [4.955, 5.66, -7.613], [3.456, 0.049, -6.723], [3.26, 5.669, -6.727], [3.258, 3.002, -6.691], [0.809, 1.32, -6.69], [0.707, 7.307, -6.685], [0.976, 4.318, -6.655], [-0.003, 2.88, -5.888], [2.483, 7.218, -5.943], [4.972, -0.014, -5.249], [2.486, 4.325, -5.317], [1.734, 8.504, -4.46], [4.234, 1.564, -4.455], [1.511, 2.88, -4.452], [4.213, 4.189, -4.455], [1.737, 5.893, -4.464], [3.994, 7.198, -4.45], [2.492, 1.439, -3.657], [0.0, 5.755, -3.657], [0.0, 2.878, -3.064], [2.492, 7.194, -3.064], [0.757, 4.445, -2.24], [3.249, 2.75, -2.24], [0.979, 1.439, -2.24], [3.249, 0.128, -2.24], [0.757, 7.066, -2.24], [3.471, 5.755, -2.24], [2.492, 4.316, -1.417], [0.0, 0.0, -1.417], [2.492, 1.439, -0.823], [0.0, 5.755, -0.823], [4.228, 1.311, 0.0], [1.736, 3.006, 0.0], [4.005, 4.316, 0.0], [1.736, 5.627, 0.0], [4.228, 7.322, 0.0], [1.513, 8.633, 0.0], [0.0, 2.878, 0.823], [2.492, 7.194, 0.823], [2.492, 4.316, 1.417], [4.984, 8.633, 1.417], [3.249, 5.884, 2.24], [0.757, 4.188, 2.24], [3.471, 2.878, 2.24], [0.757, 1.567, 2.24], [3.249, 8.505, 2.24], [0.979, 7.194, 2.24], [0.0, 5.755, 3.064], [2.492, 1.439, 3.064], [0.0, 2.878, 3.657], [2.492, 7.194, 3.657], [1.732, 2.742, 4.506], [4.238, 4.441, 4.495], [1.522, 5.748, 4.511], [4.228, 7.057, 4.49], [1.725, 0.128, 4.502], [4.0, 1.455, 4.492], [2.505, 4.294, 5.29], [4.968, 8.643, 5.253], [0.029, 5.709, 5.897], [2.467, 1.488, 5.933], [3.423, 8.638, 6.659], [3.262, 5.633, 6.699], [3.293, 3.019, 6.764], [0.721, 7.312, 6.748], [0.982, 4.284, 6.771], [0.76, 1.323, 6.808], [2.449, 7.177, 7.447], [0.048, 2.853, 7.737], [2.602, 4.404, 8.061], [4.817, 8.605, 8.057], [3.619, 7.356, 8.915], [4.183, 1.562, 9.036], [1.666, 5.778, 9.027], [4.24, 4.078, 9.123], [1.729, 3.192, 9.262], [1.229, 8.506, 9.302], [2.098, 7.177, 10.184], [0.76, 4.588, 10.188], [3.289, 2.767, 10.211], [4.469, 6.922, 10.683], [4.923, 0.626, 10.668], [1.278, 5.95, 12.223], [2.742, 8.065, 12.374], [2.51, 3.767, 12.337], [3.848, 1.707, 12.376], [0.038, 3.768, 12.352], [3.748, 5.829, 12.529], [1.43, 1.636, 12.579], [0.278, 8.076, 12.59], [1.332, 4.499, 14.393], [2.557, 6.641, 14.464], [3.831, 4.459, 14.492], [0.089, 6.631, 14.501], [3.871, 0.19, 14.472], [0.121, 2.341, 14.498], [1.408, 0.178, 14.546], [2.639, 2.348, 14.519], [3.865, 3.047, 16.538], [0.107, 5.199, 16.513], [1.37, 3.058, 16.511], [2.597, 5.205, 16.505], [1.349, 7.36, 16.524], [2.623, 0.901, 16.546], [3.835, 7.363, 16.514], [0.128, 0.893, 16.534], [1.363, 1.607, 18.575], [2.616, 3.764, 18.549], [3.863, 1.604, 18.566], [0.121, 3.758, 18.548], [3.848, 5.918, 18.566], [0.103, 8.072, 18.553], [1.357, 5.924, 18.544], [2.596, 8.078, 18.551]]}}, {"contact_face": "(100)", "contact_strains_percent": [3.9, -0.1], "area_angstrom2": 64.5, "formula": "Al27Ga60Ni63O99", "electron_barrier_eV": -0.18, "hole_barrier_eV": 4.81, "interface_energy_J_per_m2": -0.67, "k_mesh": [6, 2, 1], "largest_force_eV_per_angstrom": 0.059, "relaxation_settled": true, "thickest_mixed_layer_angstrom": 1.0, "contact_atoms": 90, "contact_atoms_over_3.6_angstrom_from_the_semiconductors": 62, "structure_from_the_learned_potential": {"lattice_angstrom": [[4.984, 0.0, 0.0], [-2.492, 12.95, 0.0], [0.001, 0.664, 39.698]], "species": ["Ni", "Ni", "Ni", "Ni", "Ni", "Ni", "Ni", "Ni", "Ni", "Ni", "Al", "Ni", "Ni", "Al", "Ni", "Al", "Ni", "Al", "Al", "O", "O", "O", "O", "O", "O", "O", "O", "O", "Al", "Ga", "Ga", "Ga", "Ga", "Ga", "Ga", "O", "O", "O", "O", "O", "O", "O", "O", "O", "Ga", "Ga", "Ga", "Ga", "Ga", "Ga", "O", "O", "O", "O", "O", "O", "O", "O", "O", "Ga", "Ga", "Ga", "Ga", "Ga", "Ga", "O", "O", "O", "O", "O", "O", "O", "O", "O", "Ga", "Ga", "Ga", "Ga", "Ga", "Ga", "O", "O", "O", "O", "O", "O", "O", "O", "O", "Ga", "Ga", "Ga", "Ga", "Ga", "Ga", "O", "O", "O", "O", "O", "O", "O", "O", "O", "Ga", "Ga", "Ga", "Ga", "Ga", "Ga", "O", "O", "O", "O", "O", "O", "O", "O", "O", "Ga", "Ga", "Ga", "Ga", "Ga", "Ga", "O", "O", "O", "O", "O", "O", "O", "O", "O", "Ga", "Ga", "Ga", "Ga", "Ga", "Ga", "O", "O", "O", "O", "O", "O", "O", "O", "O", "Ga", "Ga", "Ga", "Ga", "Ga", "Ga", "O", "O", "O", "O", "O", "O", "O", "O", "O", "Ga", "Ga", "Ga", "Ga", "Ga", "Ga", "Al", "O", "O", "O", "O", "O", "O", "O", "O", "O", "Al", "Al", "Ni", "Al", "Ni", "Al", "Ni", "Ni", "Al", "Ni", "Ni", "Ni", "Ni", "Ni", "Ni", "Ni", "Ni", "Ni", "Ni", "Ni", "Ni", "Ni", "Ni", "Ni", "Al", "Al", "Al", "Al", "Al", "Ni", "Ni", "Ni", "Ni", "Ni", "Ni", "Ni", "Ni", "Ni", "Ni", "Ni", "Ni", "Ni", "Ni", "Ni", "Al", "Al", "Al", "Al", "Al", "Ni", "Ni", "Ni", "Ni", "Ni", "Ni", "Ni", "Ni", "Ni", "Ni", "Ni", "Ni", "Ni", "Ni", "Ni", "Al", "Al", "Al", "Al", "Al"], "cartesian_positions_angstrom": [[-0.447, 11.372, -14.75], [-0.416, 3.541, -14.747], [2.09, 3.524, -14.752], [2.011, 1.01, -14.732], [2.118, 6.097, -14.688], [-0.421, 6.096, -14.672], [-0.413, 8.705, -14.662], [2.146, 8.712, -14.647], [2.126, 11.421, -14.641], [4.6, 0.972, -14.621], [0.884, 10.074, -13.138], [0.607, 12.683, -13.13], [0.866, 7.352, -13.112], [3.342, 2.334, -13.113], [-1.57, 10.133, -13.042], [0.863, 4.606, -13.075], [3.304, 4.821, -12.987], [3.343, 7.428, -12.823], [0.182, -0.001, -12.037], [3.35, 6.114, -11.428], [-1.555, 8.71, -11.414], [3.484, 2.712, -11.383], [-1.513, 11.48, -11.349], [0.708, 4.285, -11.338], [0.886, 10.059, -11.29], [0.921, 1.411, -11.286], [0.981, 12.833, -11.211], [0.9, 7.227, -11.189], [0.03, 8.643, -10.477], [-0.054, 5.691, -10.412], [2.557, 10.126, -10.336], [2.556, 1.439, -10.354], [0.069, 2.819, -10.198], [0.072, 11.577, -10.051], [2.427, 7.077, -9.947], [-0.76, 9.955, -9.258], [-0.781, 7.328, -9.228], [1.576, 8.687, -9.181], [1.719, 2.736, -9.068], [-0.774, 4.49, -9.067], [4.065, 1.472, -9.025], [1.804, 0.054, -9.018], [1.486, 5.743, -9.0], [1.802, 11.325, -8.976], [2.499, 4.264, -8.237], [0.058, 0.048, -8.203], [-0.077, 8.608, -7.92], [2.54, 1.441, -7.586], [0.025, 5.642, -7.55], [2.369, 10.16, -7.455], [-1.658, 8.666, -6.828], [3.253, 5.663, -6.828], [-1.708, 11.636, -6.776], [3.281, 3.018, -6.786], [1.01, 12.931, -6.774], [0.691, 7.284, -6.752], [0.798, 1.292, -6.771], [0.675, 9.93, -6.71], [1.018, 4.267, -6.766], [2.472, 7.162, -5.923], [-0.017, 11.563, -5.881], [0.018, 2.851, -5.913], [2.504, 4.294, -5.332], [0.011, 8.636, -5.16], [4.976, 0.012, -5.324], [-0.747, 4.204, -4.53], [1.734, 5.886, -4.537], [-0.99, 7.192, -4.522], [1.758, 8.502, -4.513], [-0.778, 10.202, -4.506], [1.516, 11.493, -4.532], [-0.762, 12.818, -4.511], [4.221, 1.569, -4.52], [1.519, 2.866, -4.515], [0.0, 5.755, -3.657], [2.492, 10.072, -3.657], [2.492, 1.439, -3.657], [2.492, 7.194, -3.064], [0.0, 11.511, -3.064], [0.0, 2.878, -3.064], [3.249, 8.761, -2.24], [0.757, 7.066, -2.24], [3.471, 5.755, -2.24], [3.249, 0.128, -2.24], [-1.736, 11.382, -2.24], [0.979, 10.072, -2.24], [0.757, 4.445, -2.24], [3.249, 2.75, -2.24], [0.979, 1.439, -2.24], [0.0, 8.633, -1.417], [0.0, 0.0, -1.417], [2.492, 4.316, -1.417], [0.0, 5.755, -0.823], [2.492, 10.072, -0.823], [2.492, 1.439, -0.823], [1.736, 5.627, 0.0], [-0.757, 7.322, 0.0], [1.513, 8.633, 0.0], [-0.757, 9.944, 0.0], [1.736, 11.639, 0.0], [-0.979, 12.95, 0.0], [4.228, 1.311, 0.0], [1.736, 3.006, 0.0], [4.005, 4.316, 0.0], [2.492, 7.194, 0.823], [0.0, 11.511, 0.823], [0.0, 2.878, 0.823], [0.0, 8.633, 1.417], [2.492, 12.95, 1.417], [2.492, 4.316, 1.417], [0.757, 10.2, 2.24], [3.249, 8.505, 2.24], [0.979, 7.194, 2.24], [0.757, 1.567, 2.24], [0.757, 12.821, 2.24], [-1.513, 11.511, 2.24], [3.249, 5.884, 2.24], [0.757, 4.188, 2.24], [3.471, 2.878, 2.24], [2.492, 10.072, 3.064], [2.492, 1.439, 3.064], [0.0, 5.755, 3.064], [2.492, 7.194, 3.657], [0.0, 11.511, 3.657], [0.0, 2.878, 3.657], [-0.757, 7.064, 4.536], [1.746, 8.746, 4.531], [-0.973, 10.084, 4.515], [1.729, 11.381, 4.52], [1.73, 0.132, 4.511], [4.008, 1.457, 4.532], [1.715, 2.747, 4.505], [-0.734, 4.448, 4.513], [1.502, 5.757, 4.523], [0.012, 8.656, 5.332], [2.484, 12.937, 5.324], [2.504, 4.313, 5.16], [2.512, 10.099, 5.913], [2.476, 1.387, 5.881], [-0.02, 5.789, 5.922], [-1.473, 8.682, 6.765], [3.167, 3.022, 6.708], [-1.693, 11.658, 6.771], [3.184, 5.667, 6.75], [3.503, 0.018, 6.772], [0.79, 9.932, 6.786], [0.786, 1.314, 6.777], [0.762, 7.287, 6.826], [0.834, 4.283, 6.826], [-0.123, 2.79, 7.454], [2.519, 7.308, 7.55], [0.049, 11.509, 7.586], [2.414, 4.343, 7.918], [-2.432, 12.903, 8.203], [0.009, 8.686, 8.236], [4.295, 1.628, 8.973], [-1.004, 7.207, 9.0], [-0.685, 12.895, 9.018], [1.576, 11.479, 9.026], [1.721, 8.459, 9.066], [-0.77, 10.213, 9.069], [4.07, 4.26, 9.18], [1.713, 5.621, 9.225], [1.736, 2.994, 9.257], [-0.062, 5.871, 9.946], [2.566, 1.372, 10.05], [2.566, 10.132, 10.2], [0.068, 11.512, 10.354], [0.068, 2.823, 10.337], [2.441, 7.26, 10.411], [2.525, 4.307, 10.476], [3.392, 5.723, 11.19], [3.478, 0.119, 11.21], [-1.568, 11.54, 11.286], [3.38, 2.892, 11.29], [3.203, 8.665, 11.339], [0.981, 1.468, 11.344], [0.996, 10.24, 11.383], [0.938, 4.246, 11.41], [0.858, 6.839, 11.423], [-2.305, 12.95, 12.042], [0.854, 5.529, 12.818], [0.812, 8.134, 12.978], [3.355, 8.346, 13.076], [0.926, 2.814, 13.039], [0.852, 10.621, 13.112], [3.361, 5.601, 13.113], [3.1, 0.274, 13.124], [3.379, 2.877, 13.137], [2.108, 11.983, 14.616], [4.621, 1.532, 14.64], [-0.343, 4.239, 14.643], [2.08, 4.246, 14.658], [2.073, 6.857, 14.666], [-0.373, 6.855, 14.684], [-0.483, 11.946, 14.726], [-0.403, 9.429, 14.749], [2.075, 9.412, 14.744], [2.05, 1.581, 14.748], [0.835, 2.922, 16.391], [3.332, 0.321, 16.391], [0.844, 8.106, 16.445], [3.346, 5.526, 16.356], [-1.68, 10.695, 16.418], [3.351, 2.914, 16.349], [0.82, 0.313, 16.452], [3.333, 8.085, 16.436], [0.851, 5.535, 16.42], [0.836, 10.74, 16.431], [-0.411, 4.221, 18.099], [2.09, 1.633, 18.108], [-0.411, 9.408, 18.127], [2.093, 6.805, 18.139], [2.076, 11.987, 18.153], [4.568, 1.632, 18.118], [-0.413, 11.987, 18.145], [-0.407, 6.804, 18.14], [2.095, 4.215, 18.091], [2.081, 9.403, 18.138], [0.838, 2.926, 19.825], [3.326, 0.334, 19.846], [0.839, 8.11, 19.85], [3.332, 5.509, 19.842], [-1.654, 10.692, 19.868], [3.326, 2.934, 19.831], [0.838, 0.334, 19.848], [3.335, 8.121, 19.858], [0.843, 5.499, 19.837], [0.834, 10.685, 19.864], [-0.411, 4.215, 21.553], [2.081, 1.63, 21.548], [-0.397, 9.403, 21.602], [2.085, 6.814, 21.553], [2.076, 11.986, 21.576], [4.568, 1.63, 21.54], [-0.403, 11.985, 21.586], [-0.4, 6.812, 21.553], [2.081, 4.21, 21.564], [2.08, 9.397, 21.594], [0.814, 2.925, 23.275], [3.332, 0.348, 23.304], [0.854, 8.092, 23.339], [3.336, 5.512, 23.248], [-1.658, 10.696, 23.304], [3.33, 2.879, 23.263], [0.82, 0.356, 23.244], [3.342, 8.083, 23.275], [0.842, 5.532, 23.259], [0.858, 10.705, 23.347]]}, "structure_relaxed_in_r2scan": {"lattice_angstrom": [[4.984, 0.0, 0.0], [-2.492, 12.95, 0.0], [0.01, 0.626, 39.716]], "species": ["Ni", "Ni", "Ni", "Ni", "Ni", "Ni", "Ni", "Ni", "Ni", "Ni", "Al", "Ni", "Ni", "Al", "Ni", "Al", "Ni", "Al", "Al", "O", "O", "O", "O", "O", "O", "O", "O", "O", "Al", "Ga", "Ga", "Ga", "Ga", "Ga", "Ga", "O", "O", "O", "O", "O", "O", "O", "O", "O", "Ga", "Ga", "Ga", "Ga", "Ga", "Ga", "O", "O", "O", "O", "O", "O", "O", "O", "O", "Ga", "Ga", "Ga", "Ga", "Ga", "Ga", "O", "O", "O", "O", "O", "O", "O", "O", "O", "Ga", "Ga", "Ga", "Ga", "Ga", "Ga", "O", "O", "O", "O", "O", "O", "O", "O", "O", "Ga", "Ga", "Ga", "Ga", "Ga", "Ga", "O", "O", "O", "O", "O", "O", "O", "O", "O", "Ga", "Ga", "Ga", "Ga", "Ga", "Ga", "O", "O", "O", "O", "O", "O", "O", "O", "O", "Ga", "Ga", "Ga", "Ga", "Ga", "Ga", "O", "O", "O", "O", "O", "O", "O", "O", "O", "Ga", "Ga", "Ga", "Ga", "Ga", "Ga", "O", "O", "O", "O", "O", "O", "O", "O", "O", "Ga", "Ga", "Ga", "Ga", "Ga", "Ga", "O", "O", "O", "O", "O", "O", "O", "O", "O", "Ga", "Ga", "Ga", "Ga", "Ga", "Ga", "Al", "O", "O", "O", "O", "O", "O", "O", "O", "O", "Al", "Al", "Ni", "Al", "Ni", "Al", "Ni", "Ni", "Al", "Ni", "Ni", "Ni", "Ni", "Ni", "Ni", "Ni", "Ni", "Ni", "Ni", "Ni", "Ni", "Ni", "Ni", "Ni", "Al", "Al", "Al", "Al", "Al", "Ni", "Ni", "Ni", "Ni", "Ni", "Ni", "Ni", "Ni", "Ni", "Ni", "Ni", "Ni", "Ni", "Ni", "Ni", "Al", "Al", "Al", "Al", "Al", "Ni", "Ni", "Ni", "Ni", "Ni", "Ni", "Ni", "Ni", "Ni", "Ni", "Ni", "Ni", "Ni", "Ni", "Ni", "Al", "Al", "Al", "Al", "Al"], "cartesian_positions_angstrom": [[-0.445, 11.38, -14.782], [-0.41, 3.557, -14.748], [2.073, 3.551, -14.75], [1.99, 1.062, -14.707], [2.107, 6.104, -14.682], [-0.424, 6.1, -14.674], [-0.431, 8.754, -14.634], [2.135, 8.767, -14.622], [2.11, 11.436, -14.657], [4.622, 1.0, -14.588], [0.862, 10.103, -13.106], [0.608, 12.697, -13.179], [0.851, 7.374, -13.153], [3.336, 2.353, -13.113], [-1.595, 10.227, -13.069], [0.854, 4.597, -13.053], [3.304, 4.854, -13.018], [3.33, 7.45, -12.824], [0.228, -0.002, -12.135], [3.35, 6.102, -11.382], [-1.618, 8.628, -11.261], [3.49, 2.689, -11.36], [-1.525, 11.488, -11.287], [0.733, 4.263, -11.294], [0.842, 10.045, -11.221], [0.911, 1.362, -11.212], [0.976, 12.81, -11.203], [0.879, 7.235, -11.147], [0.003, 8.627, -10.426], [-0.051, 5.679, -10.424], [2.539, 10.136, -10.353], [2.579, 1.396, -10.374], [0.086, 2.788, -10.222], [0.056, 11.569, -10.068], [2.443, 7.104, -9.971], [-0.798, 9.952, -9.182], [-0.774, 7.292, -9.125], [1.571, 8.695, -9.09], [1.731, 2.718, -9.04], [-0.765, 4.497, -9.033], [4.065, 1.464, -8.991], [1.821, 0.038, -8.968], [1.504, 5.758, -8.973], [1.798, 11.325, -8.952], [2.495, 4.267, -8.271], [0.062, 0.032, -8.224], [-0.06, 8.609, -7.892], [2.54, 1.438, -7.607], [0.022, 5.662, -7.581], [2.392, 10.128, -7.507], [-1.627, 8.671, -6.756], [3.266, 5.653, -6.774], [-1.72, 11.614, -6.743], [3.274, 3.012, -6.76], [1.009, 12.942, -6.737], [0.697, 7.284, -6.699], [0.799, 1.285, -6.748], [0.709, 9.928, -6.674], [1.01, 4.282, -6.748], [2.474, 7.158, -5.92], [-0.012, 11.558, -5.896], [0.021, 2.853, -5.932], [2.509, 4.296, -5.356], [0.006, 8.636, -5.173], [4.978, 0.009, -5.34], [-0.75, 4.195, -4.499], [1.74, 5.881, -4.505], [-0.991, 7.199, -4.482], [1.746, 8.498, -4.474], [-0.766, 10.201, -4.469], [1.513, 11.503, -4.496], [-0.762, 12.814, -4.489], [4.23, 1.566, -4.492], [1.519, 2.872, -4.494], [0.0, 5.755, -3.657], [2.492, 10.072, -3.657], [2.492, 1.439, -3.657], [2.492, 7.194, -3.064], [0.0, 11.511, -3.064], [0.0, 2.878, -3.064], [3.249, 8.761, -2.24], [0.757, 7.066, -2.24], [3.471, 5.755, -2.24], [3.249, 0.128, -2.24], [-1.736, 11.382, -2.24], [0.979, 10.072, -2.24], [0.757, 4.445, -2.24], [3.249, 2.75, -2.24], [0.979, 1.439, -2.24], [0.0, 8.633, -1.417], [0.0, 0.0, -1.417], [2.492, 4.316, -1.417], [0.0, 5.755, -0.823], [2.492, 10.072, -0.823], [2.492, 1.439, -0.823], [1.736, 5.627, 0.0], [-0.757, 7.322, 0.0], [1.513, 8.633, 0.0], [-0.757, 9.944, 0.0], [1.736, 11.639, 0.0], [-0.979, 12.95, 0.0], [4.228, 1.311, 0.0], [1.736, 3.006, 0.0], [4.005, 4.316, 0.0], [2.492, 7.194, 0.823], [0.0, 11.511, 0.823], [0.0, 2.878, 0.823], [0.0, 8.633, 1.417], [2.492, 12.95, 1.417], [2.492, 4.316, 1.417], [0.757, 10.2, 2.24], [3.249, 8.505, 2.24], [0.979, 7.194, 2.24], [0.757, 1.567, 2.24], [0.757, 12.821, 2.24], [-1.513, 11.511, 2.24], [3.249, 5.884, 2.24], [0.757, 4.188, 2.24], [3.471, 2.878, 2.24], [2.492, 10.072, 3.064], [2.492, 1.439, 3.064], [0.0, 5.755, 3.064], [2.492, 7.194, 3.657], [0.0, 11.511, 3.657], [0.0, 2.878, 3.657], [-0.752, 7.07, 4.504], [1.743, 8.755, 4.498], [-0.972, 10.078, 4.494], [1.738, 11.384, 4.492], [1.73, 0.136, 4.488], [4.005, 1.447, 4.496], [1.726, 2.749, 4.469], [-0.745, 4.452, 4.474], [1.501, 5.751, 4.481], [0.018, 8.654, 5.356], [2.486, 12.942, 5.339], [2.499, 4.315, 5.172], [2.515, 10.098, 5.932], [2.481, 1.393, 5.895], [-0.017, 5.793, 5.919], [-1.481, 8.669, 6.747], [3.203, 3.023, 6.672], [-1.692, 11.667, 6.746], [3.19, 5.667, 6.697], [3.503, 0.01, 6.736], [0.784, 9.94, 6.759], [0.774, 1.338, 6.742], [0.775, 7.298, 6.773], [0.868, 4.28, 6.753], [-0.098, 2.824, 7.505], [2.515, 7.289, 7.581], [0.049, 11.514, 7.605], [2.434, 4.343, 7.89], [-2.428, 12.922, 8.222], [0.005, 8.686, 8.269], [4.292, 1.629, 8.95], [-0.985, 7.196, 8.971], [-0.668, 12.916, 8.966], [1.577, 11.49, 8.99], [1.73, 8.456, 9.031], [-0.759, 10.236, 9.038], [4.066, 4.258, 9.088], [1.721, 5.662, 9.121], [1.698, 3.002, 9.18], [-0.045, 5.85, 9.968], [2.55, 1.386, 10.066], [2.58, 10.168, 10.219], [0.09, 11.559, 10.372], [0.051, 2.819, 10.35], [2.446, 7.277, 10.422], [2.499, 4.329, 10.423], [3.375, 5.721, 11.144], [3.472, 0.145, 11.2], [-1.577, 11.594, 11.21], [3.338, 2.912, 11.218], [3.23, 8.694, 11.29], [0.971, 1.469, 11.285], [1.002, 10.267, 11.36], [0.878, 4.329, 11.258], [0.861, 6.854, 11.378], [-2.259, 12.959, 12.132], [0.844, 5.513, 12.822], [0.816, 8.112, 13.013], [3.35, 8.365, 13.05], [0.902, 2.741, 13.066], [0.852, 10.613, 13.112], [3.349, 5.591, 13.15], [3.108, 0.268, 13.176], [3.359, 2.862, 13.103], [2.137, 11.97, 14.585], [4.607, 1.534, 14.657], [-0.352, 4.2, 14.619], [2.067, 4.212, 14.633], [2.073, 6.867, 14.668], [-0.38, 6.863, 14.681], [-0.496, 11.905, 14.705], [-0.414, 9.416, 14.746], [2.089, 9.41, 14.746], [2.053, 1.586, 14.777], [0.825, 2.92, 16.42], [3.321, 0.298, 16.412], [0.84, 8.091, 16.46], [3.339, 5.51, 16.373], [-1.682, 10.688, 16.453], [3.347, 2.923, 16.356], [0.811, 0.288, 16.446], [3.331, 8.083, 16.443], [0.845, 5.514, 16.385], [0.838, 10.724, 16.422], [-0.414, 4.221, 18.114], [2.081, 1.617, 18.111], [-0.411, 9.401, 18.141], [2.086, 6.786, 18.138], [2.068, 11.971, 18.166], [4.559, 1.617, 18.118], [-0.418, 11.971, 18.157], [-0.406, 6.787, 18.139], [2.087, 4.214, 18.105], [2.074, 9.394, 18.151], [0.832, 2.915, 19.829], [3.318, 0.323, 19.857], [0.836, 8.088, 19.863], [3.328, 5.509, 19.852], [-1.661, 10.682, 19.886], [3.321, 2.924, 19.833], [0.831, 0.323, 19.857], [3.332, 8.105, 19.856], [0.841, 5.492, 19.859], [0.828, 10.674, 19.881], [-0.417, 4.203, 21.562], [2.076, 1.625, 21.557], [-0.405, 9.383, 21.609], [2.087, 6.81, 21.575], [2.069, 11.98, 21.596], [4.562, 1.626, 21.549], [-0.41, 11.979, 21.606], [-0.405, 6.811, 21.577], [2.082, 4.195, 21.574], [2.078, 9.375, 21.6], [0.812, 2.908, 23.262], [3.324, 0.349, 23.304], [0.849, 8.085, 23.341], [3.335, 5.505, 23.253], [-1.666, 10.675, 23.295], [3.332, 2.871, 23.292], [0.813, 0.358, 23.268], [3.339, 8.082, 23.328], [0.842, 5.512, 23.271], [0.858, 10.671, 23.358]]}}], "notes_on_the_results": {"notes": ["in cell 2 one or more of the contact's atoms have at least four O neighbours, as in their oxide, which the mixed layer's thickness can miss; the barrier is that of this reacted interface", "in cell 2 the two interfaces together hold much more O than the semiconductor's formula gives, as the search could add and remove atoms; a real contact with less O to draw on could have another barrier", "at electron barriers under 0.27 eV the Fermi level is inside r²SCAN's own conduction band, whose electrons may hold the barrier up", "a negative interface energy may mean that the two crystals gain by reacting, or may come from where a free chemical potential was put in its range. The barrier is that of the arrangements found, and another search could give a different one", "the search could add or remove atoms at the chemical potentials given, as if from a reservoir, and the interface energy includes what that gained; had the two crystals been their only source, with pure elements left over, the same cells would give 1.73 J/m², or less if those elements reacted in turn"]}, "run_times": ["structure search with the learned potential PET-MAD, 3 runs (142 to 249 atoms): 779 to 1,414 s each on 16 vCPUs (AMD EPYC).", "r²SCAN relaxation in our DFT code (142 atoms): 926 s on 16 vCPUs (Intel Xeon).", "r²SCAN single point in our DFT code (142 atoms): 10,508 s on 16 vCPUs (Intel Xeon).", "r²SCAN relaxation in our DFT code (249 atoms): 970 s on 60 vCPUs (Intel Xeon).", "r²SCAN single point in our DFT code (249 atoms): 505 s on 60 vCPUs (Intel Xeon)."]}